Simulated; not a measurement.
{"film": "densified amorphous SiO₂", "guest": "Cu", "method": "Plane-wave PAW DFT in our DFT code, at Γ, in fixed periodic cells with one added atom of the guest. Many starts were proposed by a learned potential, and r²SCAN found every structure here, with a cutoff of 330 eV, coarse grids and a held total spin. Energies are single points at those structures, with a free spin and the program's search for lower electronic states, in r²SCAN, r²SCAN+rVV10 and PBEsol at 570 eV, and in HSE06 and DD-PBE0 at 510 eV. (The cutoffs are smooth, and the program's warnings quote their upper ends, 10% higher.) Another method may prefer another site, spin or path than r²SCAN's. DD-PBE0 is PBE0 with 1/ε∞ of exact exchange, here 0.43. A full shell with a wide gap was tested for a magnetic state only in r²SCAN. There is no spin–orbit coupling, and no thermal or zero-point term. A cell's highest filled and lowest empty Kohn–Sham levels are given where they lie at the guest, shifted for its images, which can put them outside the gap.", "cells": "The film is modelled by 5 periodic cells, with no surface, which were chosen from 12 for a low energy and a wide gap. Each was built from chosen groups, with no dangling bond, by Wooten, Winer and Weaire's bond switching on our own rough springs, at a chosen 2.7 g/cm³, so its chemistry is assumed, and a deposited film has more defects. The learned potential PET-MAD-S 1.6 then relaxed each, with or without a brief anneal, and kept whichever of 40 or more local disturbances lowered it, and r²SCAN+rVV10 relaxed it to zero stress. This record uses 2 of them.", "check_against_measurements": "We found no measured energy of solution or charge level to check these against. Ten ions' bonds in silica, two silicate glasses and As₂Se₃ were a mean of 3.7% from those in X-ray absorption, and mostly too long, which missed our mark of 3%. The measured ions have compensating charges nearby, which these lack, and six are in a glass of another composition.", "known_errors": "Cells scatter by a median 0.14 eV, and in 10 trials another seed's first search moved the stablest energy by a mean of 0.15 eV (each about 6% of a typical one), and at worst by 0.65 eV. In cells four times as large, 9 energies at charge +1 moved by a mean of 0.02 eV (about 1%), 16 at +2 by 0.10 eV (2%), and 10 at higher charges by 0.25 eV (5%), and at worst by 0.53 eV. About a tenth of charged sites have a potential that is centred away from the guest, and can be further off. VASP's r²SCAN, at the same structures, differed from 21 energies of solution by a mean of 0.04 eV (1.5%). A search twice as hard found a site over 0.1 eV lower for 16 of 81 charges, and ended that much higher for 3. Real films have rarer and deeper sites, and other defects, than a few small cells do, and their density may differ.", "film_alone": {"atoms_in_a_cell": {"Si": 40, "O": 80}, "density_g_per_cm3": 2.57, "r²SCAN_permittivity_at_Γ_as_a_median_of_three_cells": {"static": 4.32, "optical": 2.33}, "gap_at_Γ_eV": {"r²SCAN": 6.37, "r²SCAN+rVV10": 6.26, "PBEsol": 5.62, "HSE06": 7.54, "DD-PBE0": 10.23}}, "definitions": "An energy of solution is that of moving one atom from its own crystal (fcc Cu, relaxed in each semilocal method on a dense mesh), or from the vacuum, to the lowest site found in a cell. Any electrons go to or from the middle of that method's gap. A real contact sets another Fermi level, and each eV higher adds the charge × 1 eV, so a negative energy needn't mean that the metal dissolves. A charge is the whole cell's, and needn't be the guest's oxidation state. Its images are corrected by Kumagai and Oba's scheme. Charges from −1 to +2 were tried. A learned potential relaxed over 100 starts in a cell, in its voids and its bonds, and at each charge r²SCAN relaxed the lowest few and some others. In cell 2 r²SCAN also started from low sites found there for Cd. The guest replaces no atom, so a slow reaction with the film could end lower. A charge has values only if r²SCAN leaves no loose electron, hole or spin in the film in at least half of the cells, though the film's own bonds may take up or give a pair of electrons. A level under 0 or over the gap lies in a band. Two of the film's atoms count as bonded up to 0.33 Å over their covalent radii's sum, unless both are Si, Ge, B or P and they share two or more N, O or C neighbours. A bond is listed as broken or made only if their distance also changes by over 0.5 Å, and a metal's contacts with metals, Si or Ge aren't listed.", "stablest_charge_at_mid-gap": {"r²SCAN": "+1", "r²SCAN+rVV10": "+1", "PBEsol": "+1", "HSE06": "+1", "DD-PBE0": "+1"}, "its_mean_energy_of_solution_eV": {"from_its_crystal": {"r²SCAN": 1.96, "r²SCAN+rVV10": 1.86, "PBEsol": 2.05}, "from_the_free_atom": {"r²SCAN": -1.94, "r²SCAN+rVV10": -2.27, "PBEsol": -2.02, "HSE06": -1.67, "DD-PBE0": -2.02}}, "references'_moments_μB": {"the_free_atom": 1.0}, "mean_charge_levels_over_the_valence_edge_eV": {"r²SCAN": {"+2/+1": 0.55, "+1/−1": 4.17}, "r²SCAN+rVV10": {"+2/+1": 0.57, "+1/−1": 4.16}, "PBEsol": {"+2/+1": 0.11, "+1/−1": 3.77}, "HSE06": {"+2/+1": 1.37, "+1/−1": 5.16}, "DD-PBE0": {"+2/+1": 3.23, "+1/−1": 6.92}}, "methods_agree_on": {"the_stablest_charge": true, "the_sign_from_its_crystal": true, "the_sign_from_the_free_atom": true}, "by_charge": {"−1": {"mean_from_its_crystal_eV": {"r²SCAN": 3.92, "r²SCAN+rVV10": 3.9, "PBEsol": 3.97}, "mean_from_the_free_atom_eV": {"r²SCAN": 0.02, "r²SCAN+rVV10": -0.23, "PBEsol": -0.11, "HSE06": 1.1, "DD-PBE0": 1.59}, "r²SCAN_lowest_sites": {"cell 1": {"from_its_crystal_eV": 3.88, "charge_correction_in_that_eV": 0.38, "film's_bonds_changed": {"broken": {"Si–O": 1}}, "neighbours_Å": "O 1.90, Si 2.15, O 2.47", "guest's_Bader_charge_e": 0.2, "cell's_moment_μB": 0, "highest_filled_level": {"over_the_film's_valence_edge_eV": 4.25, "share_on_the_guest": 0.66}, "atoms_within_3.6_Å_of_the_guest_xyz": "O -0.74 0.74 -1.59; Si 1.90 -0.70 0.70; O -2.23 0.73 0.77; Si 0.51 0.38 -2.49; O 0.93 2.22 1.38; O 1.07 -1.18 -2.40; O 2.55 0.21 1.98; O 1.77 1.41 -2.35; O 3.22 -0.55 -0.36; O 2.08 -2.28 1.16; O -1.40 -0.26 2.98; O -1.13 3.12 0.04; Si -2.47 2.28 0.32; Si -2.72 -0.04 2.11; Si 0.39 3.44 0.46; O -1.41 -3.13 0.83"}, "cell 2": {"from_its_crystal_eV": 3.95, "charge_correction_in_that_eV": 0.37, "film's_bonds_changed": {"broken": {"Si–O": 1}}, "neighbours_Å": "O 1.83, Si 2.11", "guest's_Bader_charge_e": 0.16, "cell's_moment_μB": 0, "highest_filled_level": {"over_the_film's_valence_edge_eV": 4.02, "share_on_the_guest": 0.72}, "atoms_within_3.6_Å_of_the_guest_xyz": "O 0.55 -1.12 -1.34; Si -0.10 1.85 1.01; O -2.36 -0.58 -1.21; Si 1.91 -0.53 -1.89; O 2.56 0.88 -1.30; O -2.77 -0.45 1.25; O 0.69 3.09 0.17; O -1.69 2.41 1.26; O 0.56 2.00 2.52; O 1.18 -2.37 1.99; O -0.86 0.22 -3.37; Si -2.10 -0.63 -2.78; Si -3.57 -0.38 -0.14"}}}, "0": {"mean_from_its_crystal_eV": {"r²SCAN": 3.25, "r²SCAN+rVV10": 3.2, "PBEsol": 3.43}, "mean_from_the_free_atom_eV": {"r²SCAN": -0.65, "r²SCAN+rVV10": -0.93, "PBEsol": -0.65, "HSE06": 0.16, "DD-PBE0": 0.21}, "r²SCAN_lowest_sites": {"cell 1": {"from_its_crystal_eV": 3.19, "film's_bonds_changed": {"broken": {"Si–O": 1}}, "neighbours_Å": "O 1.83, O 2.20, Si 2.28, O 2.56", "guest's_Bader_charge_e": 0.6, "cell's_moment_μB": 1.0, "guest's_Hirshfeld_moment_μB": 0.53, "highest_filled_level": {"over_the_film's_valence_edge_eV": 2.26, "share_on_the_guest": 0.4}, "lowest_empty_level": {"over_the_film's_valence_edge_eV": 3.57, "share_on_the_guest": 0.53}, "atoms_within_3.6_Å_of_the_guest_xyz": "O -0.34 0.53 -1.72; O -2.04 0.70 0.45; Si 2.12 -0.75 0.33; O 1.04 2.12 0.98; O -1.19 -0.35 2.56; Si 0.80 0.25 -2.80; O 2.65 0.17 1.62; Si -2.57 -0.09 1.78; O -1.01 3.06 -0.34; O 2.15 -2.31 0.73; Si -2.35 2.27 -0.01; O 1.34 -1.29 -2.72; O -1.24 -3.09 0.48; Si 0.51 3.38 0.08; Si 2.38 1.74 1.84; O 3.38 -0.55 -0.72; O 2.01 1.32 -2.68"}, "cell 2": {"from_its_crystal_eV": 3.31, "film's_bonds_changed": {"broken": {"Si–O": 1}}, "neighbours_Å": "O 1.80, Si 2.23, O 2.25, O 2.27", "guest's_Bader_charge_e": 0.6, "cell's_moment_μB": 1.0, "guest's_Hirshfeld_moment_μB": 0.51, "highest_filled_level": {"over_the_film's_valence_edge_eV": 2.58, "share_on_the_guest": 0.39}, "lowest_empty_level": {"over_the_film's_valence_edge_eV": 3.84, "share_on_the_guest": 0.51}, "atoms_within_3.6_Å_of_the_guest_xyz": "O 1.22 -0.72 -1.11; Si 0.53 1.98 0.89; O -1.75 -0.50 -1.33; O -1.96 -0.36 1.08; O -1.03 2.51 1.17; Si -2.95 -0.29 -0.24; Si 2.55 -0.29 -1.85; Si -1.61 -0.48 2.69; O 1.31 1.95 2.32; Si -1.50 -0.54 -2.93; O -0.36 -1.43 3.00; O 1.32 3.09 -0.04; O -0.24 0.31 -3.44; O 1.83 -2.28 1.90"}}}, "+1": {"mean_from_its_crystal_eV": {"r²SCAN": 1.96, "r²SCAN+rVV10": 1.86, "PBEsol": 2.05}, "mean_from_the_free_atom_eV": {"r²SCAN": -1.94, "r²SCAN+rVV10": -2.27, "PBEsol": -2.02, "HSE06": -1.67, "DD-PBE0": -2.02}, "r²SCAN_lowest_sites": {"cell 1": {"from_its_crystal_eV": 1.94, "charge_correction_in_that_eV": 0.38, "film's_bonds_changed": "none", "neighbours_Å": "O 1.83, O 1.85", "guest's_Bader_charge_e": 0.73, "cell's_moment_μB": 0, "highest_filled_level": {"over_the_film's_valence_edge_eV": 0.92, "share_on_the_guest": 0.86}, "atoms_within_3.6_Å_of_the_guest_xyz": "O 1.64 -0.30 -0.77; O -1.55 0.63 0.79; O 1.57 2.11 1.09; O -0.50 2.85 -0.24; Si -1.87 2.21 0.30; Si -2.03 -0.18 2.17; Si 2.88 -0.82 0.24; Si 1.82 -0.05 -2.45; O -0.73 -0.36 3.10; O -0.57 -3.07 0.73; O 3.03 0.11 1.54; O 0.54 0.31 -3.35; Si 0.99 3.32 0.18; O -2.59 -1.59 1.70; O 0.34 -3.07 -1.73; O 2.63 -2.32 0.70"}, "cell 2": {"from_its_crystal_eV": 1.97, "charge_correction_in_that_eV": 0.36, "film's_bonds_changed": "none", "neighbours_Å": "O 1.98, O 2.00, O 2.04", "guest's_Bader_charge_e": 0.75, "cell's_moment_μB": 0, "highest_filled_level": {"over_the_film's_valence_edge_eV": 1.82, "share_on_the_guest": 0.88}, "atoms_within_3.6_Å_of_the_guest_xyz": "O 1.50 1.27 -0.19; O -1.18 -0.35 1.57; O -0.10 -1.22 -1.64; O -1.92 1.73 0.32; Si -2.10 1.00 1.75; Si -0.58 -1.57 2.48; O -2.67 -0.75 -1.15; Si 2.85 0.53 -0.83; Si -1.64 -1.83 -1.75; O -0.28 -2.74 1.41; Si 1.22 2.83 0.37; Si 1.03 -0.92 -2.81; O 2.36 -0.45 -2.02; O 0.77 -1.01 3.17; O 1.05 2.67 1.95; O 2.28 -2.67 -0.16; O 3.56 -0.42 0.29"}}}, "+2": {"mean_from_its_crystal_eV": {"r²SCAN": 4.59, "r²SCAN+rVV10": 4.43, "PBEsol": 4.75}, "mean_from_the_free_atom_eV": {"r²SCAN": 0.7, "r²SCAN+rVV10": 0.29, "PBEsol": 0.68, "HSE06": 0.74, "DD-PBE0": -0.13}, "r²SCAN_lowest_sites": {"cell 1": {"from_its_crystal_eV": 4.64, "charge_correction_in_that_eV": 1.47, "film's_bonds_changed": "none", "neighbours_Å": "O 1.98, O 1.98, O 2.12, O 2.31, O 2.32", "guest's_Bader_charge_e": 1.3, "cell's_moment_μB": 1.0, "guest's_Hirshfeld_moment_μB": 0.72, "lowest_empty_level": {"over_the_film's_valence_edge_eV": -0.6, "share_on_the_guest": 0.71}, "atoms_within_3.6_Å_of_the_guest_xyz": "O -1.12 -0.67 -1.48; O 1.24 0.53 1.45; O -1.07 1.81 0.27; O 2.04 -1.06 -0.25; O 0.81 0.87 -1.99; O -2.33 -0.03 1.40; Si -0.30 0.02 -2.81; Si 2.45 -0.66 1.31; O -0.68 -2.85 0.29; Si -1.94 1.52 1.67; O 1.10 3.00 -0.56; Si -0.49 3.21 -0.43; Si 0.84 1.62 2.73; O -0.78 1.50 2.82; Si 1.85 2.14 -1.72; Si -2.80 -1.11 -1.65"}, "cell 2": {"from_its_crystal_eV": 4.55, "charge_correction_in_that_eV": 1.47, "film's_bonds_changed": "none", "neighbours_Å": "O 1.94, O 1.95, O 2.10, O 2.15, O 2.27", "guest's_Bader_charge_e": 1.29, "cell's_moment_μB": 1.0, "guest's_Hirshfeld_moment_μB": 0.71, "lowest_empty_level": {"over_the_film's_valence_edge_eV": -0.54, "share_on_the_guest": 0.7}, "atoms_within_3.6_Å_of_the_guest_xyz": "O 0.57 -1.52 -1.07; O -1.15 1.31 0.87; O 1.90 0.86 0.28; O -1.81 -1.01 -0.57; O -0.44 -0.67 2.13; Si -0.93 -2.26 -1.22; Si -1.40 0.62 2.38; O -1.13 1.02 -2.71; Si 1.73 -1.27 -2.28; Si 1.80 2.45 0.93; O 0.87 2.41 -1.96; Si -2.34 2.22 0.12; O 1.24 0.01 -3.08; Si 3.37 0.13 -0.21; O 0.54 3.31 0.42; Si 0.38 1.37 -3.12; Si -3.27 -0.34 -1.09; O 3.03 -0.86 -1.44; O -1.57 3.01 -1.03; Si 0.13 -1.92 3.02; O -3.37 1.14 -0.46"}}}}, "run_times": ["the guest's starting places, by geometry alone, 2 runs: 17 to 18 s each on 4 vCPUs (Intel Xeon).", "relaxations with a learned potential, and not DFT, 16 runs (121 atoms): 7 to 30 s each on one shared H100.", "relaxations at each charge, in r²SCAN at the searches' cutoff, in our DFT code, 2 runs (121 atoms): 64 to 94 s each on one H200.", "single points in r²SCAN, then r²SCAN+rVV10, then PBEsol, with the search for lower states, in our DFT code, 10 runs (120 to 121 atoms): 51 to 291 s each on 8 vCPUs (AMD EPYC, Intel Xeon).", "single points in HSE06, then DD-PBE0, with the search for lower states, in our DFT code, 10 runs (120 to 121 atoms): 13 to 41 s each on one H200.", "relaxations of the film with the guest taken out, in r²SCAN at the searches' cutoff, in our DFT code, 2 runs (120 atoms): 238 to 326 s each on 4 vCPUs (AMD EPYC).", "relaxations at each charge, in r²SCAN at the searches' cutoff, in our DFT code, 5 runs (121 atoms): 27 to 288 s each on 4 vCPUs (AMD EPYC, AMD EPYC 9755).", "the free atom in r²SCAN, in our DFT code (1 atoms): 21 s on 8 vCPUs (AMD EPYC).", "the free atom in r²SCAN+rVV10, in our DFT code (1 atoms): 31 s on 8 vCPUs (AMD EPYC).", "the free atom in PBEsol, in our DFT code (1 atoms): 10 s on 8 vCPUs (AMD EPYC).", "the free atom in HSE06, in our DFT code (1 atoms): 35 s on 8 vCPUs (AMD EPYC).", "the free atom in DD-PBE0, in our DFT code (1 atoms): 202 s on 8 vCPUs (Intel Xeon).", "the guest's own crystal, relaxed in r²SCAN, in our DFT code (1 atoms): 8 s on 8 vCPUs (AMD EPYC).", "the guest's own crystal, relaxed in r²SCAN+rVV10, in our DFT code (1 atoms): 10 s on 8 vCPUs (AMD EPYC).", "the guest's own crystal, relaxed in PBEsol, in our DFT code (1 atoms): 7 s on 8 vCPUs (AMD EPYC)."]}